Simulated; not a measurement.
{"formula": "Sr3Ir2Sn4", "space_group": "C2/m", "property": "optical response and colour of a metal", "method": {"name": "r²SCAN", "program": "dft", "known_error": "In our tests on 21 metals, its reflectance near 633 nm missed the measured one by 4 percentage points in the median, but by 19 to 28 in copper, TiN and AuAl₂, and in an earlier test by 38 in VN."}, "notes": ["The spectrum is that of independent particles, without local fields or spin–orbit coupling. The free electrons' damping isn't calculated, but taken as 0.1 eV. The transitions between bands are smeared by 0.1 eV, and their lifetimes, which would smooth peaks and dips, are left out.", "A reflectance is a flat surface's at normal incidence, and the colour is that of its mirror reflection in daylight. They and ε are means over polarisations. The film is free-standing and has that mean ε, and the sunlight is AM1.5G. The sphere is far smaller than the wavelength, and a value for a range is a mean over photon energy.", "The lowest plasmon is taken as the first energy at which ε₁ rises through zero with an ε₂ under 2, or under 5 if that zero is sharp. The strongest peak of energy loss can lie far higher. Over 8 eV ε₁ often grazes zero, so the plasmon can be many eV wide, and another zero could have counted. Its energy hasn't been tested against measurement."], "values": {"unscreened_plasma_energy_of_free_electrons_eV": 2.79, "least_unscreened_plasma_energy_over_polarisations_eV": 2.15, "polarisation_of_plasmon_and_onset": "in the direction in which the crystal conducts best", "lowest_plasmon_eV": 11.89, "interband_onset_eV": null, "reflectance_percent": {"450 nm": 42, "550 nm": 43, "633 nm": 46, "650 nm": 46}, "permittivity_at_633_nm": {"ε1": 2.1, "ε2": 16}, "interband_ε2": {"0.5 eV": 29, "0.75 eV": 27, "1 eV": 24, "1.25 eV": 19, "1.5 eV": 16, "2 eV": 15, "3 eV": 11, "5 eV": 6.7}, "colour_CIELAB": {"L*": 72, "a*": 1, "b*": 1, "C*": 2}, "sunlight_absorbed_by_an_opaque_piece_percent": 52, "daylight_through_a_10_nm_film_percent": 33, "width_of_hyperbolic_range_eV": 0.0, "absorption_of_a_small_sphere_in_water_um2_per_um3": {"400 to 700 nm": 17, "700 to 1350 nm": 7.0}, "mean_interband_ε2_from_800_to_2500_nm": 23}, "structure": {"cell": {"a": 11.948, "b": 4.727, "c": 8.961, "beta": 104.25}, "sites": [["Sr", "2a", 0, 0, 0], ["Sr", "4i", 0.388, 0, 0.3084], ["Ir", "4i", 0.3009, 0, 0.6267], ["Sn", "4i", 0.11, 0, 0.402], ["Sn", "4i", 0.2855, 0, 0.9138]], "relaxed_in": "r²SCAN", "starting_structure": "a calculated one from the Alexandria database"}, "ground_state": {"method": "r²SCAN", "program": "dft", "energy_above_hull_meV_per_atom": 48, "magnetic_order": "none"}, "notes_on_the_results": {"notes": ["The free electrons' plasma energy is 2.79 eV (3.3 at 29° from a, 2.8 along b and 2.1 at 44° from c). The plasmon is given for light polarised in the direction in which the crystal conducts best. That polarisation's ε₁ first rises through zero at 0.77 eV, but with an ε₂ of 29 that is too damped to count as a plasmon. The lowest zero that is sharp, or has little loss, is the plasmon at 11.89 eV.", "For light polarised in the direction in which the crystal conducts best, the ε₂ of the transitions between bands is already over 1 at 0.3 eV, the lowest energy that is looked at, so no onset is given. A clear window, in which it stays under 1 just above the plasmon, is looked for only where the plasmon lies under 5 eV.", "At 633 nm, by axis, ε is −2.7 + 15i at 24° from c, 2.9 + 20i along b and 6.0 + 12i at 38° from a. Depending on the polarisation, the reflectance runs from 36 to 52%, a contrast of 16 points.", "The absorption of a small sphere of it in water has no strong, clear peak between 0.5 and 5 eV, but rises to 66 μm² per μm³ by 5 eV. The sphere's plasmon needs ε₁ near −3.5 and a small ε₂.", "From 1.04 eV to 5.82 eV, ε₁ is negative for one polarisation and positive for another, and that is the widest of several such stretches. But to count as hyperbolic it has to be larger in size than ε₂ in both, and no such range is 0.05 eV wide. Within that stretch it comes nearest at 1.64 eV, where ε is −3.5 + 15i at 35° from a and 8.8 + 14i at 49° from c."]}, "run_times": {"this_property": ["r²SCAN single point with independent-particle optics (9 atoms, 240 k-points, 154 bands, k·p interpolation between the k-points): 3.1 min on 4 vCPUs (AMD EPYC)."]}}